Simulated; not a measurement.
{"formula": "Sr5Pt2Ga5", "space_group": "C2/m", "property": "relaxed structure and formation energy", "method": {"name": "r²SCAN", "program": "dft", "known_error": "On alloys and other crystals with few anions or none in our tests, it missed measured formation enthalpies by 0.05 eV per atom and volumes by 1.5% on average. Its competing phases and elements may have used any of our builds. Put on one zero, their energies agreed within 0.13 meV per atom in nine of ten, but about one magnetic run in fifty ended in another state."}, "notes": ["A learned potential took the relaxation's first steps, and DFT finished it. No distortion of lower symmetry was looked for, except any that an order of spins or orbitals brings, so the crystal may be unstable against one.", "The values with spin–orbit coupling rest on a further run, with no atom moved. All the others leave it out.", "The hull is built from a list of measured and predicted phases of these elements, in the same method. Most of those were relaxed by a learned potential and then loosely by DFT, which in a few left the potential's cell as it was.", "In our tests the cohesive energies of 22 transition metals missed by 0.4 eV per atom on average, and a compound carries its elements' errors in proportion.", "The states at the Fermi level are averaged over about 0.1 eV.", "A label such as Sr1 counts that element's sites, in the structure's order.", "The formation energy is relative to fcc Sr (ferromagnetic in r²SCAN, unlike the real metal; the moments lower that metal by about 8 meV per Sr atom), fcc Pt and α-Ga.", "Our list of phases has no other structure of this formula, so none was compared."], "values": {"formation_energy_eV_per_atom": -0.597, "energy_above_hull_meV_per_atom": 120, "cohesive_energy_eV_per_atom": 3.47, "band_gap_eV": 0.0, "states_at_fermi_level_per_eV_per_atom": 0.88, "unenhanced_sommerfeld_coefficient_mJ_per_K2_per_mol_of_atoms": 2.07, "density_g_per_cm3": 5.87, "volume_Å3_per_atom": 27.77, "magnetic_order": "none", "formation_energy_with_spin_orbit_eV_per_atom": -0.589, "band_gap_with_spin_orbit_eV": 0.0, "states_at_fermi_level_with_spin_orbit_per_eV_per_atom": 0.82, "dimensions_of_bonding": 3, "is_polar": false, "nearest_neighbours_Å": {"Pt–Ga": 2.51, "Ga–Ga": 2.95, "Sr–Pt": 3.15, "Sr–Ga": 3.25}, "neighbours": {"Sr1": "6 Ga (2 at 3.29 and 4 at 3.41 Å) and 4 Pt at 3.30 Å", "Sr2": "3 Pt (1 at 3.15 and 2 at 3.34 Å), 7 Ga at 3.29 to 3.42 Å and 1 Sr at 3.74 Å", "Sr3": "7 Ga at 3.25 to 3.78 Å, 1 Pt at 3.26 Å and 3 Sr (1 at 3.74 and 2 at 4.18 Å)", "Pt": "3 Ga (2 at 2.51 and 1 at 2.52 Å) and 6 Sr at 3.15 to 3.34 Å", "Ga1": "2 Ga at 2.95 Å (180° apart) and 8 Sr (4 at 3.42 and 4 at 3.78 Å)", "Ga2": "2 Pt at 2.51 Å (120° apart), 1 Ga at 2.95 Å and 6 Sr at 3.25 to 3.33 Å", "Ga3": "1 Pt at 2.52 Å and 7 Sr at 3.29 to 3.44 Å"}, "lowest_mixture_of_other_formulas": [{"formula": "Sr3Pt2Ga2", "space_group": "Pbcm", "share_of_atoms": 0.583, "formation_energy_eV_per_atom": -0.828, "structure_is_by_analogy": true}, {"formula": "SrGa2", "space_group": "P6/mmm", "share_of_atoms": 0.278, "formation_energy_eV_per_atom": -0.602, "structure_is_from": "the Materials Project"}, {"formula": "Sr8Ga7", "space_group": "P2_13", "share_of_atoms": 0.139, "formation_energy_eV_per_atom": -0.481, "structure_is_from": "the Materials Project"}], "energy_above_that_mixture_meV_per_atom": 120}, "structure": {"cell": {"a": 16.204, "b": 4.344, "c": 12.075, "beta": 128.38}, "sites": [["Sr", "2a", 0, 0, 0], ["Sr", "4i", 0.3072, 0, 0.4225], ["Sr", "4i", 0.3724, 0, 0.175], ["Pt", "4i", 0.3925, 0, 0.7384], ["Ga", "2c", 0, 0, 0.5], ["Ga", "4i", 0.0622, 0, 0.316], ["Ga", "4i", 0.2929, 0, 0.8362]], "relaxed_in": "r²SCAN", "before_relaxation": {"source": "a calculated one from the Alexandria database", "space_group": "C2/m", "cell": {"a": 16.037, "b": 4.492, "c": 12.067, "beta": 128.95}, "sites": [["Sr", "2a", 0, 0, 0], ["Sr", "4i", 0.3069, 0, 0.4236], ["Sr", "4i", 0.3702, 0, 0.1714], ["Pt", "4i", 0.3951, 0, 0.7386], ["Ga", "2c", 0, 0, 0.5], ["Ga", "4i", 0.0603, 0, 0.3171], ["Ga", "4i", 0.2912, 0, 0.833]]}}, "notes_on_the_results": {"notes": ["No moments survive from a start with parallel spins."]}, "run_times": {"relaxation_and_ground_state": ["The learned potential PET-MAD, first guess at the structure, which DFT may not use (12 atoms): 14 s on 4 vCPUs (AMD EPYC).", "r²SCAN single point, 2 runs (12 atoms): 16 s (108 k-points, light settings) and 53 s (36 k-points, spin-polarised) on 4 vCPUs (AMD EPYC).", "r²SCAN single point, 2 runs (12 atoms): 16 s (300 k-points) and 17 s (108 k-points, spin-polarised, light settings) on 16 vCPUs (AMD EPYC).", "r²SCAN relaxation, 2 runs (12 atoms): 16 s (120 k-points, 5 steps) and 37 s (300 k-points, 6 steps) on 16 vCPUs (AMD EPYC).", "r²SCAN single point with band energies (12 atoms, 135 k-points, bands at 218 k-points): 24 s on 16 vCPUs (AMD EPYC).", "r²SCAN single point with density of states (12 atoms, 81 k-points, 648-point k-mesh for the density of states): 16 s on 16 vCPUs (AMD EPYC).", "r²SCAN+SOC single point with density of states (12 atoms, 81 k-points, 648-point k-mesh for the density of states): 60 s on 16 vCPUs (AMD EPYC).", "Together these used 55 vCPU-minutes."]}}